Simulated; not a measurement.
{"material": "amorphous SiO₂/largely crystalline HfO₂ with an oxide layer of 50% P and 50% Yb, at 3.6×10¹⁴ cations/cm²", "family": "thinner and thicker dipole layers between amorphous silica and largely crystalline hafnia", "design": {"dopant": "P", "codopant": "Yb", "share": 50, "cations": 4}, "added_cations_1e14_per_cm2": {"P": 1.81, "Yb": 1.81}, "method": "Learned potentials made this structure. NEP89 quenched the two films, and PET-MAD relaxed them, and then, with every mass set to 25 u, melted the middle of the stack at 5000 K, held it at 3200 K for 4.5 ps, cooled it to 1400 K in 9 ps and then to 100 K, and relaxed it. r²SCAN in VASP at 420 eV (PAW, Γ point, dipole correction) then relaxed it for up to 12 steps, towards 0.12 eV/Å. Atoms tagged 0 stayed where the potentials put them, and those tagged 2 moved as one body. A threshold shift is the vacuum step of a blank, which is the same stack with a layer of HfO₂, less this stack's. The learned potential is poor for open 4f shells, so it melted Lu in place of Yb, and only the DFT relaxation tells the two apart. There Yb is trivalent, with its 4f electrons held in the core, so their levels are left out of the gap. In trials with P alone, at eight cations a cell, no chain of bonds joined the silica to the hafnia in 3 of 16 cells. The shift of such a cell is that of two separate faces with the oxide between them, and not of a bonded gate stack. Our DFT code has no PAW file of Eu, Gd or Yb with 4f in the core, so VASP calculated these cells. The undoped ones are our DFT code's. The blank's layer has as many cations as this one. What HSE06 adds to the blank is taken from a blank with eight. No cell was tested for whether bonds still join the silica to the hafnia.", "check_against_measurements": "At this dose the method failed its check. With La, Al and Y, mean shifts from the blank were 0.165 V off, where predicting no shift gives 0.166, though the three came out in the measured order. From the stack with no layer, which wasn't the check's zero, they were 0.05 V off. The measured values were interpolated or scaled from other doses, and the other elements and quantities are unchecked at this one. No measured shift was compared for P. No measured shift was compared for Yb.", "limits": "There is no silicon channel, gate metal or fixed charge, and the layer was put at the interface by hand. The potentials have no explicit long-range electrostatics. PET-MAD's energies favour large dipoles more than r²SCAN's do, so it probably exaggerates differences between layers. The slab's free faces can set its gap. The melt's height is fixed by an assumed volume for each oxide, which the added thickness mostly repeats.", "note": "This is one small glass. Its step scatters from glass to glass by 0.6 to 1.2 V, depending on the layer, so only the mean of many is a prediction. A state's shares are of its weight inside VASP's PAW spheres, and another division would give other shares.", "zero_of_the_shifts": "The blank only adds HfO₂ to HfO₂, which should shift nothing, yet its vacuum step lies 0.21 ± 0.05 V from that of the stack with no layer, for an unknown cause. So the zero of these shifts is unsure by about that much, and those from the blank were mostly more negative than the measured ones. This layer's mean shift is negative from the blank and positive from the stack with no layer, so the calculation doesn't show which way it moves a threshold.", "threshold_shift_of_all_cells_V": {"mean": -0.205, "standard_error": 0.078, "cells": 126, "mean_from_the_stack_with_no_layer": 0.014}, "r2SCAN": {"vacuum_step_hafnia_less_silica_eV": -1.001, "slab_gap_eV": 4.121, "highest_filled_state_shares": {"Si": 0.0, "O": 0.78, "Hf": 0.03, "Yb": 0.18, "P": 0.0}, "lowest_empty_state_shares": {"Si": 0.01, "O": 0.19, "Hf": 0.79, "Yb": 0.01, "P": 0.0}, "threshold_shift_V": -0.824, "largest_force_left_eV_per_angstrom": 0.107, "dopants": {"P": {"effective_coordination_number": 3.97, "oxygen_bond_angstrom": 1.533, "share_of_its_oxygens_on_Si": 0.12, "share_of_its_oxygens_on_Hf": 0.75}, "Yb": {"effective_coordination_number": 4.73, "oxygen_bond_angstrom": 2.165, "share_of_its_oxygens_on_Si": 0.33, "share_of_its_oxygens_on_Hf": 0.67}}, "Si_O_Si_bridges": 44, "oxygens_on_one_Si": 8, "O_O_bonds": 0}, "structure_from_the_learned_potentials": {"cell_angstrom": [10.5, 10.5, 28.0], "elements": "Si O Si O O O O O O Si O O Si O O O Si O O O Si O O O Si O O O O O Si O Si Si Si Si Si Si O O O O O Si Si O O O Si O O Si O Si Si O O Si O Si O O O O Si O O O O O Si O O Hf O O O O O O O O Hf Hf O Hf O O Hf O O O O O O O O O Hf Hf Hf Hf Hf Hf Hf O Hf O O O O O Hf Hf Hf Hf O O O Hf O O O Hf O O O Hf O O O O O Hf Hf O O O O Hf O Hf O O O O Yb O O O O P P O O Yb", "tags": "001010011000010001111111000001010000111000110110110101100110010001101110211221221112112121212112221212111221111211212211222211222212122112121221111111111111", "positions_angstrom": [[4.132, 8.754, 5.838], [2.688, 8.373, 5.137], [1.564, 10.309, 12.787], [7.721, 10.191, 6.2], [0.814, 9.128, 13.56], [3.812, 10.216, 6.446], [1.936, 1.716, 5.957], [4.233, 2.971, 10.127], [6.526, 7.069, 12.095], [5.612, 3.394, 6.55], [0.353, 2.418, 8.047], [10.269, 0.332, 6.553], [8.254, 7.881, 8.374], [9.292, 2.912, 10.245], [8.756, 3.938, 7.809], [3.432, 5.638, 8.257], [9.342, 2.672, 8.64], [1.934, 1.95, 10.44], [1.425, 6.744, 14.664], [6.74, 2.903, 10.6], [5.75, 8.347, 12.809], [5.882, 5.298, 10.099], [0.99, 4.089, 11.731], [1.616, 6.045, 9.925], [0.407, 1.832, 6.508], [3.043, 1.366, 8.226], [9.001, 9.326, 8.357], [4.945, 4.82, 6.127], [0.233, 7.231, 5.458], [2.049, 9.646, 11.388], [9.237, 6.753, 5.897], [3.306, 8.109, 9.632], [8.638, 3.799, 6.182], [2.546, 6.866, 8.882], [3.883, 5.871, 6.702], [1.753, 7.31, 5.984], [1.611, 5.641, 11.512], [8.129, 3.414, 11.286], [4.06, 0.253, 10.262], [9.83, 2.774, 5.681], [2.514, 5.866, 5.806], [5.71, 3.415, 8.155], [2.885, 2.714, 12.792], [3.599, 1.656, 13.76], [7.04, 8.724, 5.98], [8.17, 2.652, 12.752], [2.886, 0.221, 13.671], [8.46, 1.379, 8.162], [5.616, 3.714, 9.732], [0.754, 1.259, 12.572], [4.424, 7.41, 6.727], [0.447, 7.511, 13.562], [5.634, 8.903, 5.176], [7.071, 6.192, 10.838], [1.55, 2.567, 11.875], [9.16, 6.843, 7.52], [8.917, 5.226, 5.469], [3.361, 1.644, 9.762], [7.834, 7.206, 9.797], [3.354, 1.25, 6.658], [6.888, 8.104, 7.502], [0.629, 6.766, 12.135], [7.098, 3.296, 5.885], [4.581, 2.198, 6.146], [8.854, 0.055, 7.312], [5.161, 1.606, 13.423], [4.979, 7.848, 14.176], [1.863, 7.658, 7.604], [8.099, 5.037, 11.413], [3.033, 5.797, 12.235], [3.495, 9.284, 10.732], [8.114, 7.74, 5.234], [9.158, 1.515, 22.809], [8.518, 3.514, 15.305], [9.816, 6.9, 16.717], [6.349, 1.512, 22.859], [9.159, 5.017, 22.807], [8.342, 8.55, 19.265], [1.419, 3.264, 21.048], [3.914, 8.513, 22.81], [10.42, 5.086, 18.382], [7.942, 5.036, 19.127], [4.15, 10.374, 18.603], [10.453, 10.262, 22.436], [10.064, 3.359, 16.59], [3.93, 3.208, 18.87], [3.909, 1.52, 22.805], [7.342, 8.416, 15.26], [7.786, 1.514, 21.336], [2.848, 1.526, 19.163], [3.95, 6.763, 20.85], [4.54, 8.733, 11.804], [9.165, 8.516, 22.81], [4.718, 3.528, 16.884], [7.355, 6.829, 17.39], [3.906, 5.017, 22.811], [6.348, 5.013, 22.86], [3.944, 3.271, 20.85], [8.373, 6.828, 15.3], [5.203, 6.764, 22.436], [6.977, 1.053, 13.414], [2.538, 5.015, 21.334], [6.447, 5.056, 17.48], [0.54, 5.285, 16.401], [9.007, 6.753, 18.65], [6.669, 3.264, 21.047], [10.456, 6.764, 22.432], [4.805, 6.33, 16.851], [8.265, 10.413, 17.204], [5.352, 10.443, 16.889], [10.482, 1.583, 18.692], [9.195, 3.263, 20.853], [3.906, 6.598, 18.676], [9.404, 3.216, 18.62], [7.786, 5.014, 21.336], [6.866, 1.242, 17.355], [9.198, 10.262, 20.852], [1.099, 5.015, 22.857], [7.23, 5.033, 15.422], [9.423, 10.387, 18.764], [1.099, 1.513, 22.863], [6.355, 8.516, 22.862], [6.672, 10.263, 21.044], [5.198, 3.264, 22.434], [5.333, 1.625, 18.742], [7.459, 1.638, 15.214], [6.674, 6.765, 21.049], [5.206, 10.262, 22.434], [1.422, 10.264, 21.048], [3.949, 10.261, 20.853], [0.349, 8.897, 18.173], [9.199, 6.766, 20.85], [3.391, 2.225, 15.299], [2.541, 8.515, 21.336], [2.535, 1.515, 21.337], [5.226, 4.975, 19.035], [2.731, 4.907, 19.168], [1.425, 6.766, 21.042], [9.383, 7.518, 13.801], [10.449, 3.263, 22.436], [2.561, 8.468, 19.284], [7.79, 8.514, 21.337], [1.105, 8.513, 22.859], [4.932, 8.442, 18.572], [6.7, 9.675, 12.923], [9.772, 5.016, 14.823], [5.726, 8.328, 16.463], [7.982, 1.522, 19.178], [2.46, 4.408, 16.14], [2.093, 7.154, 17.365], [7.618, 3.251, 17.245], [1.815, 8.579, 17.91], [3.743, 3.696, 15.69], [2.604, 9.705, 17.235], [4.402, 4.429, 14.561], [3.487, 6.318, 14.152]]}, "structure_after_r2SCAN": {"cell_angstrom": [10.5, 10.5, 28.0], "elements": "Si O Si O O O O O O Si O O Si O O O Si O O O Si O O O Si O O O O O Si O Si Si Si Si Si Si O O O O O Si Si O O O Si O O Si O Si Si O O Si O Si O O O O Si O O O O O Si O O Hf O O O O O O O O Hf Hf O Hf O O Hf O O O O O O O O O Hf Hf Hf Hf Hf Hf Hf O Hf O O O O O Hf Hf Hf Hf O O O Hf O O O Hf O O O Hf O O O O O Hf Hf O O O O Hf O Hf O O O O Yb O O O O P P O O Yb", "tags": "001010011000010001111111000001010000111000110110110101100110010001101110211221221112112121212112221212111221111211212211222211222212122112121221111111111111", "positions_angstrom": [[4.132, 8.754, 5.838], [2.688, 8.373, 5.137], [1.498, 10.304, 12.678], [7.721, 10.191, 6.2], [0.775, 9.129, 13.48], [3.812, 10.216, 6.446], [1.936, 1.716, 5.957], [4.234, 2.967, 10.133], [6.488, 7.078, 12.09], [5.612, 3.394, 6.55], [0.353, 2.418, 8.047], [10.269, 0.332, 6.553], [8.254, 7.881, 8.374], [9.288, 2.913, 10.243], [8.756, 3.938, 7.809], [3.432, 5.638, 8.257], [9.342, 2.672, 8.64], [1.899, 1.973, 10.384], [1.329, 6.725, 14.573], [6.747, 2.91, 10.615], [5.693, 8.352, 12.794], [5.874, 5.294, 10.096], [0.891, 4.098, 11.671], [1.609, 6.035, 9.898], [0.407, 1.832, 6.508], [3.043, 1.366, 8.226], [9.001, 9.326, 8.357], [4.945, 4.82, 6.127], [0.233, 7.231, 5.458], [1.99, 9.631, 11.285], [9.237, 6.753, 5.897], [3.32, 8.111, 9.592], [8.638, 3.799, 6.182], [2.546, 6.866, 8.882], [3.883, 5.871, 6.702], [1.753, 7.31, 5.984], [1.552, 5.637, 11.483], [8.141, 3.453, 11.28], [4.037, 0.268, 10.266], [9.83, 2.774, 5.681], [2.514, 5.866, 5.806], [5.71, 3.415, 8.155], [2.77, 2.735, 12.738], [3.545, 1.651, 13.623], [7.04, 8.724, 5.98], [8.199, 2.716, 12.762], [2.838, 0.217, 13.532], [8.46, 1.379, 8.162], [5.611, 3.713, 9.736], [0.666, 1.243, 12.461], [4.424, 7.41, 6.727], [0.389, 7.522, 13.466], [5.634, 8.903, 5.176], [7.046, 6.212, 10.834], [1.454, 2.577, 11.804], [9.16, 6.843, 7.52], [8.917, 5.226, 5.469], [3.345, 1.657, 9.759], [7.812, 7.218, 9.791], [3.354, 1.25, 6.658], [6.888, 8.104, 7.502], [0.569, 6.792, 12.037], [7.098, 3.296, 5.885], [4.581, 2.198, 6.146], [8.854, 0.055, 7.312], [5.094, 1.627, 13.221], [4.842, 7.877, 14.121], [1.863, 7.658, 7.604], [8.095, 5.068, 11.393], [2.943, 5.77, 12.267], [3.468, 9.287, 10.694], [8.114, 7.74, 5.234], [9.15, 1.439, 22.598], [8.494, 3.452, 15.102], [9.764, 6.828, 16.553], [6.342, 1.436, 22.648], [9.151, 4.941, 22.596], [8.349, 8.474, 19.055], [1.412, 3.188, 20.837], [3.907, 8.437, 22.599], [10.382, 5.019, 18.196], [7.91, 4.948, 18.931], [4.132, 10.308, 18.426], [10.446, 10.186, 22.225], [10.038, 3.314, 16.389], [3.902, 3.126, 18.681], [3.902, 1.444, 22.594], [7.222, 8.271, 15.01], [7.779, 1.438, 21.126], [2.829, 1.446, 18.972], [3.943, 6.687, 20.64], [4.503, 8.728, 11.762], [9.157, 8.439, 22.599], [4.678, 3.51, 16.717], [7.307, 6.747, 17.201], [3.899, 4.941, 22.6], [6.34, 4.937, 22.65], [3.936, 3.194, 20.64], [8.318, 6.744, 15.128], [5.196, 6.688, 22.225], [6.904, 1.085, 13.243], [2.53, 4.939, 21.124], [6.422, 4.97, 17.29], [0.489, 5.242, 16.216], [8.957, 6.667, 18.456], [6.662, 3.188, 20.836], [10.448, 6.688, 22.221], [4.743, 6.265, 16.639], [8.244, 10.356, 16.994], [5.358, 10.362, 16.759], [10.436, 1.522, 18.476], [9.188, 3.187, 20.642], [3.883, 6.52, 18.48], [9.378, 3.152, 18.414], [7.778, 4.938, 21.125], [6.851, 1.182, 17.177], [9.19, 10.186, 20.641], [1.092, 4.938, 22.647], [7.196, 4.944, 15.247], [9.401, 10.318, 18.55], [1.091, 1.437, 22.652], [6.348, 8.439, 22.651], [6.665, 10.187, 20.833], [5.191, 3.188, 22.223], [5.299, 1.583, 18.545], [7.323, 1.599, 15.052], [6.666, 6.689, 20.839], [5.198, 10.186, 22.224], [1.415, 10.188, 20.837], [3.941, 10.185, 20.642], [0.359, 8.92, 17.885], [9.191, 6.689, 20.639], [3.384, 2.19, 15.175], [2.534, 8.439, 21.125], [2.528, 1.438, 21.126], [5.199, 4.922, 18.83], [2.716, 4.83, 18.966], [1.418, 6.69, 20.831], [9.327, 7.529, 13.688], [10.442, 3.187, 22.225], [2.507, 8.445, 19.084], [7.783, 8.438, 21.126], [1.098, 8.436, 22.648], [4.879, 8.354, 18.405], [6.621, 9.711, 12.852], [9.714, 4.98, 14.642], [5.674, 8.261, 16.297], [7.955, 1.434, 18.985], [2.45, 4.428, 15.867], [2.068, 7.102, 17.189], [7.6, 3.18, 17.06], [1.812, 8.544, 17.695], [3.74, 3.67, 15.503], [2.654, 9.622, 17.011], [4.431, 4.371, 14.382], [3.423, 6.283, 14.197]]}, "run_times": ["melt and quench of 2 cells with the learned potential PET-MAD, 64 runs (156 atoms): 1,892 to 5,159 s each on 4 vCPUs (AMD EPYC, Intel Xeon).", "r²SCAN relaxation in VASP, 128 runs (156 atoms): 728 to 9,802 s each on 16 vCPUs (AMD EPYC, Intel Xeon).", "HSE06 single point in VASP, 4 runs (156 atoms): 1,035 to 1,265 s each on 16 vCPUs (AMD EPYC, Intel Xeon)."]}